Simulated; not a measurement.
{"formula": "ScTi3", "space_group": "Pmmn", "property": "relaxed structure and formation energy", "method": {"name": "r²SCAN", "program": "dft", "known_error": "On alloys and other crystals with few anions or none in our tests, it missed measured formation enthalpies by 0.05 eV per atom and volumes by 1.5% on average. Its competing phases and elements may have used any of our builds. Put on one zero, their energies agreed within 0.13 meV per atom in nine of ten, but about one magnetic run in fifty ended in another state."}, "notes": ["A learned potential took the relaxation's first steps, and DFT finished it. No distortion of lower symmetry was looked for, except any that an order of spins or orbitals brings, so the crystal may be unstable against one.", "The hull is built from a list of measured and predicted phases of these elements, in the same method. Most of those were relaxed by a learned potential and then loosely by DFT, which in a few left the potential's cell as it was.", "In our tests the cohesive energies of 22 transition metals missed by 0.4 eV per atom on average, and a compound carries its elements' errors in proportion.", "The states at the Fermi level are averaged over about 0.1 eV.", "A label such as Ti1 counts that element's sites, in the structure's order.", "The formation energy is relative to hcp Sc (ferromagnetic in r²SCAN, unlike the real metal; the moments lower that metal by about 40 meV per Sc atom) and ω-Ti (lower in r²SCAN than its usual form)."], "caution": "Some of these results are doubtful; see the notes after them.", "values": {"formation_energy_eV_per_atom": 0.072, "energy_above_hull_meV_per_atom": 72, "cohesive_energy_eV_per_atom": 4.45, "band_gap_eV": 0.0, "states_at_fermi_level_per_eV_per_atom": 0.9, "unenhanced_sommerfeld_coefficient_mJ_per_K2_per_mol_of_atoms": 2.12, "density_g_per_cm3": 4.13, "volume_Å3_per_atom": 18.97, "magnetic_order": "antiferromagnetic", "kind_of_order_is_decided_in_this_method": true, "net_moment_μB_per_formula_unit": 0.0, "dimensions_of_bonding": 3, "is_polar": false, "nearest_neighbours_Å": {"Ti–Ti": 2.91, "Sc–Ti": 2.99}, "neighbours": {"Sc": "12 Ti at 2.99 to 3.04 Å [anticuboctahedron]", "Ti1": "8 Ti (4 at 2.91, 2 at 2.93 and 2 at 3.18 Å) and 4 Sc (2 at 3.00 and 2 at 3.04 Å) [anticuboctahedron]", "Ti2": "8 Ti at 2.91 to 3.18 Å and 4 Sc (2 at 2.99, 1 at 3.01 and 1 at 3.04 Å) [anticuboctahedron]"}, "lowest_mixture_of_other_formulas": [{"formula": "Ti", "share_of_atoms": 0.75}, {"formula": "Sc", "share_of_atoms": 0.25}], "energy_above_that_mixture_meV_per_atom": 72}, "structure": {"origin_choice": 2, "cell": {"a": 4.751, "b": 6.068, "c": 5.266}, "sites": [["Sc", "2a", 0.25, 0.25, 0.158], ["Ti", "2b", 0.25, 0.75, 0.1889], ["Ti", "4e", 0.25, 0.0046, 0.6611]], "relaxed_in": "r²SCAN", "before_relaxation": {"source": "a calculated one from the Open Quantum Materials Database", "space_group": "Pmmn", "origin_choice": 2, "cell": {"a": 4.691, "b": 6.019, "c": 5.243}, "sites": [["Sc", "2a", 0.25, 0.25, 0.1575], ["Ti", "2b", 0.25, 0.75, 0.1889], ["Ti", "4e", 0.25, 0.0053, 0.6585]]}}, "notes_on_the_results": {"notes": ["Another structure of this formula, one built by analogy with a form of ScHf₃, in space group P6_3/mmc, lies 3 meV per atom above the crystal, which counts as a tie, and has nearly the same volume.", "DFT often gives a metal weak moments that the real one lacks, so this one's may not be real."]}, "run_times": {"relaxation_and_ground_state": ["The learned potential PET-MAD, first guess at the structure, which DFT may not use (8 atoms): 17 s on 4 vCPUs (AMD EPYC).", "r²SCAN single point, 14 runs (8 atoms): from 14 s (300 k-points, light settings) to 2.3 min (300 k-points, spin-polarised, light settings) on 4 vCPUs (Intel Xeon), summing to 13 min.", "r²SCAN single point, 17 runs (spin-polarised): from 15 s (16 atoms, 180 k-points, light settings) to 51 s (8 atoms, 300 k-points, light settings) on 16 vCPUs, summing to 8.0 min.", "r²SCAN relaxation, 3 runs (8 atoms): from 11 s (588 k-points, 5 steps) to 53 s (252 k-points, spin-polarised, 6 steps) on 16 vCPUs, summing to 82 s.", "r²SCAN single point, 4 runs (16 atoms, 150 k-points, spin-polarised, light settings): 23 to 81 s each on 16 vCPUs, summing to 3.6 min.", "r²SCAN single point with band energies (8 atoms, 588 k-points, bands at 266 k-points, spin-polarised): 29 s on 16 vCPUs (AMD EPYC).", "Together these used 4.5 vCPU-hours."]}}